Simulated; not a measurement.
{"formula": "C14H14MnN10", "space_group": "P2_1/c", "property": "electric field gradients and quadrupole couplings", "method": {"name": "r²SCAN+rVV10", "program": "dft", "known_error": "In our tests on 74 crystals, none a known magnet or with a U, 83 quadrupole couplings lay typically 10% from the measured ones, but small ones can be far off, and in four salts with nearly degenerate d orbitals Fe's Mössbauer splittings were mostly 1.6 to 3 times too large."}, "notes": ["The gradients are for atoms at rest. Vzz is the tensor's principal value of largest size. A coupling is the size of eQVzz/h, for the isotope's tabulated quadrupole moment Q (Stone, IAEA, INDC(NDS)-0833, 2021). A site's number counts its element's sites in the structure's order.", "The gradients are those of the magnetic state, whose order, uneven filling of the orbitals or slight distortion can give a site a gradient or an asymmetry that the structure's symmetry forbids. Where it makes a site's atoms differ, the largest is given. An NQR line leaves out the hyperfine field of that order, which would split it.", "Our tests had no ²H, and no ¹⁴N in a molecule. Where water or a CH₃, NH₃ or NH₄ group turns, a measured coupling is an average, and can be far smaller.", "The remaining notes are on the crystal's structure and ground state.", "r²SCAN makes azides too stable beside N₂. So an azide can seem stable though the real one would release energy by giving off N₂.", "Without a U, the gap in r²SCAN+rVV10 of a compound with moments on an open d shell can be several times too narrow.", "r²SCAN+rVV10 can choose the wrong magnetic order, or give one to a crystal that really has none."], "caution": "Some of these results are doubtful; see the notes after them.", "structure": {"cell": {"a": 12.045, "b": 8.466, "c": 7.835, "beta": 101.79}, "sites": [["Mn", "2a", 0, 0, 0], ["C", "4e", 0.1325, 0.1781, 0.5375], ["C", "4e", 0.2095, 0.0654, 0.6166], ["C", "4e", 0.2443, 0.1198, 0.1709], ["C", "4e", 0.3079, 0.1135, 0.7317], ["C", "4e", 0.3254, 0.2235, 0.2552], ["C", "4e", 0.3732, 0.6733, 0.2802], ["C", "4e", 0.388, 0.5026, 0.328], ["N", "4e", 0.0502, 0.5949, 0.758], ["N", "4e", 0.0806, 0.7126, 0.8313], ["N", "4e", 0.1115, 0.6722, 0.4112], ["N", "4e", 0.1475, 0.167, 0.0656], ["N", "4e", 0.4645, 0.055, 0.9534], ["H", "4e", 0.0555, 0.1421, 0.4486], ["H", "4e", 0.1905, 0.5583, 0.0916], ["H", "4e", 0.2548, -0.0069, 0.1875], ["H", "4e", 0.2943, 0.7158, 0.3134], ["H", "4e", 0.3649, 0.6901, 0.1399], ["H", "4e", 0.4015, 0.1803, 0.3406], ["H", "4e", 0.4442, 0.7423, 0.3498]], "relaxed_in": "r²SCAN+rVV10", "starting_structure": "a measured one from the Crystallography Open Database"}, "values": {"sites": {"Mn": {"Vzz_1e21_V_per_m2": 1.36, "asymmetry": 0.6, "Vzz_axis": "at 74° to its shortest bond (to N)", "isotope": "55Mn", "quadrupole_coupling_size_MHz": 10.9, "highest_NQR_line_MHz": 3.07}, "C1": {"Vzz_1e21_V_per_m2": 3.15, "asymmetry": 0.69}, "C2": {"Vzz_1e21_V_per_m2": 2.98, "asymmetry": 0.07}, "C3": {"Vzz_1e21_V_per_m2": 2.91, "asymmetry": 0.79}, "C4": {"Vzz_1e21_V_per_m2": 3.28, "asymmetry": 0.31}, "C5": {"Vzz_1e21_V_per_m2": 2.95, "asymmetry": 0.12}, "C6": {"Vzz_1e21_V_per_m2": 0.92, "asymmetry": 0.98}, "C7": {"Vzz_1e21_V_per_m2": 3.46, "asymmetry": 0.09}, "N1": {"Vzz_1e21_V_per_m2": 4.25, "asymmetry": 0.29, "isotope": "14N", "quadrupole_coupling_size_MHz": 2.1, "highest_NQR_line_MHz": 1.73}, "N2": {"Vzz_1e21_V_per_m2": -0.82, "asymmetry": 0.17, "isotope": "14N", "quadrupole_coupling_size_MHz": 0.404, "highest_NQR_line_MHz": 0.32}, "N3": {"Vzz_1e21_V_per_m2": 4.37, "asymmetry": 0.07, "isotope": "14N", "quadrupole_coupling_size_MHz": 2.16, "highest_NQR_line_MHz": 1.66}, "N4": {"Vzz_1e21_V_per_m2": -7.68, "asymmetry": 0.23, "isotope": "14N", "quadrupole_coupling_size_MHz": 3.79, "highest_NQR_line_MHz": 3.06}, "N5": {"Vzz_1e21_V_per_m2": -10.3, "asymmetry": 0.1, "isotope": "14N", "quadrupole_coupling_size_MHz": 5.09, "highest_NQR_line_MHz": 3.94}, "H1": {"Vzz_1e21_V_per_m2": 2.8, "asymmetry": 0.06, "isotope": "2H", "quadrupole_coupling_size_MHz": 0.193, "highest_NQR_line_MHz": 0.148}, "H2": {"Vzz_1e21_V_per_m2": 2.88, "asymmetry": 0.07, "isotope": "2H", "quadrupole_coupling_size_MHz": 0.199, "highest_NQR_line_MHz": 0.153}, "H3": {"Vzz_1e21_V_per_m2": 2.83, "asymmetry": 0.08, "isotope": "2H", "quadrupole_coupling_size_MHz": 0.195, "highest_NQR_line_MHz": 0.15}, "H4": {"Vzz_1e21_V_per_m2": 2.73, "asymmetry": 0.02, "isotope": "2H", "quadrupole_coupling_size_MHz": 0.188, "highest_NQR_line_MHz": 0.142}, "H5": {"Vzz_1e21_V_per_m2": 2.8, "asymmetry": 0.03, "isotope": "2H", "quadrupole_coupling_size_MHz": 0.193, "highest_NQR_line_MHz": 0.146}, "H6": {"Vzz_1e21_V_per_m2": 2.92, "asymmetry": 0.04, "isotope": "2H", "quadrupole_coupling_size_MHz": 0.202, "highest_NQR_line_MHz": 0.153}, "H7": {"Vzz_1e21_V_per_m2": 2.84, "asymmetry": 0.01, "isotope": "2H", "quadrupole_coupling_size_MHz": 0.196, "highest_NQR_line_MHz": 0.148}}}, "ground_state": {"method": "r²SCAN+rVV10", "program": "dft", "energy_above_hull_meV_per_atom": 280, "magnetic_order": "antiferromagnetic"}, "notes_on_the_results": {"notes": ["By Löwdin's projections, Mn's d orbitals hold 5.22 electrons, and dxy + dx²−y² − (dxz + dyz)/2 − dz² is +0.02, with z along the axis of Vzz. These counts move charge from anions to cations, so they compare only between sites with like neighbours, and to about 0.03 electron. A positive imbalance makes Vzz more positive, but uneven p orbitals, which aren't counted, often outweigh it.", "Where the asymmetry is near 1, Vzz's sign and axis say little.", "The remaining notes are on the crystal's structure and ground state.", "Its volume ends 8% smaller than in the measured structure from which it began."]}, "run_times": {"this_property": ["r²SCAN+rVV10 single point with electric field gradients (78 atoms, 60 k-points, spin-polarised): 2.5 min on 16 vCPUs (AMD EPYC).", "r²SCAN+rVV10 single point (78 atoms, 60 k-points, spin-polarised): 3.5 min on 16 vCPUs (AMD EPYC).", "Together these used 97 vCPU-minutes."]}}